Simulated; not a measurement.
{"formula": "Ba6AuIn2N", "space_group": "P2_1/c", "property": "magnetic ground state among collinear orders", "method": {"name": "r²SCAN", "program": "dft", "known_error": "On metals with no moment on V to Ni or in an f shell in our tests, it told rightly whether a magnet has a net moment or is an antiferromagnet in 4 of 7, gave moments to 7 of 18 that have no magnetic order, and made weak magnets' moments several times too large. Its competing phases and elements may have used any of our builds. Put on one zero, their energies agreed within 0.13 meV per atom in nine of ten, but about one magnetic run in fifty ended in another state."}, "notes": ["The moments are spins alone, and a site's is that within a sphere whose radius is about 0.4 of its atom's shortest bond.", "The values with spin–orbit coupling rest on a further run, with no atom moved and the spins started along c. All the others leave it out.", "r²SCAN can give a metal moments that are too large, or that the real one lacks, and can choose the wrong order."], "caution": "Some of these results are doubtful; see the notes after them.", "values": {"magnetic_order": "ferromagnetic", "kind_of_order_is_decided_in_this_method": true, "net_moment_μB_per_formula_unit": 2.0, "magnetisation_T": 0.058, "site_moments_μB": {"In": 0.36}, "spin_polarisation_at_fermi_level_percent": -90, "whole_band_gap_of_the_insulating_spin_eV": 0.23, "with_spin_orbit": {"sizes_of_spin_moments_μB": {"In": 0.36}, "net_spin_moment_μB_per_formula_unit": 1.98}, "without_it_on_the_same_k_points": {"sizes_of_spin_moments_μB": {"In": 0.36}, "net_spin_moment_μB_per_formula_unit": 2.0}, "list_of_orders": [{"order": "parallel spins", "energy_meV_per_magnetic_atom": 0}, {"order": "spins opposed in 1/4 of the In–In pairs at 5.65 Å and none at 5.90 Å", "energy_meV_per_magnetic_atom": 18.5}, {"order": "spins opposed in all of the In–In pairs at 5.65 Å and all at 5.90 Å (0.2 μB on In)", "energy_meV_per_magnetic_atom": 29}, {"order": "spins opposed in half of the In–In pairs at 5.65 Å and none at 5.90 Å (0.2 μB on In)", "energy_meV_per_magnetic_atom": 30}]}, "structure": {"cell": {"a": 8.153, "b": 8.404, "c": 14.21, "beta": 124.68}, "sites": [["Ba", "4e", 0.179, 0.1809, 0.4564], ["Ba", "4e", 0.2834, 0.7228, 0.4606], ["Ba", "4e", 0.3526, 0.0136, 0.2721], ["Au", "2a", 0, 0, 0], ["In", "4e", 0.2331, 0.0597, 0.7514], ["N", "2d", 0.5, 0, 0.5]], "relaxed_in": "r²SCAN", "starting_structure": "a calculated one from the Alexandria database"}, "ground_state": {"method": "r²SCAN", "program": "dft", "energy_above_hull_meV_per_atom": 33}, "notes_on_the_results": {"notes": ["By their coarse meshes of k-points, the list's energies can be several meV off.", "The polarisation is averaged over about 0.1 eV, and is negative since it favours the minority spin.", "This is the lowest state found from 14 collinear starts. The list's distances and energies, per In, are from rougher runs with fewer k-points, on the structure relaxed from parallel spins. With the two compared states relaxed and with the full k-points, the best other state of short period (spins opposed in all of the pairs at 5.65 Å and all at 5.90 Å) lies 21 meV per In higher. An order that turns over less often, as with two layers up and two down, or unevenly, as with one spin in four, lies closer to parallel spins, at +15.6 meV per In with the full k-points, but isn't counted as the best other state. The list leaves out further states, from +30 up.", "It is a half-metal, with its gap in the majority spin. The polarisation's average reaches an edge of that gap, so the polarisation isn't a half-metal's 100% in the other spin, and the crystal may only be near one."]}}